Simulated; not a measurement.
{"formula": "Sc2Ir5GeB2", "space_group": "P4/mbm", "property": "plasma frequency and Fermi velocity", "method": {"name": "r²SCAN", "program": "The DFT code and BoltzTraP2 26.3.1", "known_error": "In our tests on 28 metals, its plasma frequencies missed the measured ones by 13% in the median and were mostly too high, most of all in the magnets Fe and FeSn, at 1.7 and 2.6 times the measured."}, "notes": ["BoltzTraP2 interpolated the bands from 96 irreducible k-points. The sums over the Fermi surface are at 300 K, without spin–orbit coupling. The plasma frequency is Drude's, unscreened. All electrons are taken to have one mean free path λ, which isn't calculated. Correlations that make electrons heavier are left out."], "structure": {"cell": {"a": 9.23, "c": 3.145}, "sites": [["Sc", "4g", 0.1753, 0.6753, 0], ["Ir", "2c", 0, 0.5, 0.5], ["Ir", "8j", 0.0711, 0.2156, 0.5], ["Ge", "2a", 0, 0, 0], ["B", "4g", 0.3763, 0.8763, 0]], "relaxed_in": "r²SCAN", "starting_structure": "a calculated one from the Materials Project"}, "values": {"plasma_frequency_eV": 3.25, "rms_fermi_velocity_1e5_m_per_s": 4.68, "resistivity_times_mean_free_path_1e-16_ohm_m2": 23.6, "lowest_plasma_frequency_eV": 1.98, "highest_plasma_frequency_eV": 4.89, "resistivity_times_mean_free_path_along_best_axis_1e-16_ohm_m2": 10.4, "resistivity_times_mean_free_path_along_worst_axis_1e-16_ohm_m2": 63.6}, "ground_state": {"method": "r²SCAN", "program": "dft", "energy_above_hull_meV_per_atom": 0, "magnetic_order": "none"}, "notes_on_the_results": {"notes": ["The plasma frequency is 1.98 eV in the ab plane and 4.89 along c, with a root mean square of 3.25. On their own k-mesh, these sums have 0.25 states per eV and atom at the Fermi level.", "The resistivity times λ is 63.6 × 10⁻¹⁶ Ω m² in the ab plane and 10.4 along c, with a harmonic mean of 23.6."]}, "run_times": {"this_property": ["r²SCAN single point with band energies, 3 runs (20 atoms, 162 k-points): from 12 s (bands at 45 k-points) to 40 s (bands at 320 k-points) on 16 vCPUs (AMD EPYC), summing to 69 s.", "BoltzTraP2, band interpolation and Boltzmann transport, 2 runs (20 atoms): 3 s (12 bands, 96 irreducible k-points) and 4 s (10 bands, 45 irreducible k-points) on 4 vCPUs (AMD EPYC).", "Together these used 19 vCPU-minutes."]}}